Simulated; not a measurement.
{"formula": "ScMn6Sn6", "space_group": "P6/mmm", "property": "dilute substitutional solute", "of": {"solute": "Se"}, "method": {"name": "r²SCAN supercell, relaxed in a fixed cell and corrected for its strain", "program": "dft", "known_error": "In pure non-magnetic metals, plain r²SCAN missed 22 measured heats of solution by 0.13 eV on average and up to 0.5, 32 changes of volume by 0.6 Å³ and up to 3.8, with transition metals' the worst, and 18 bindings with a vacancy by 0.07 eV and up to 0.2, and all three heats at saturation were 0.3 to 0.7 eV too high; no compound was checked; no magnet was checked in this functional."}, "notes": ["One atom of Se took the place of one of Sn or Sc or Mn in an antiferromagnetic supercell of 52 atoms that repeats every 10.6 Å, and the atoms were relaxed in the fixed cell. Each of six unlike sites was calculated.", "An element's sites are numbered in the order in which the structure lists them.", "The values leave out spin–orbit coupling.", "The remaining notes are on the crystal's structure and ground state.", "r²SCAN can give a metal moments that are too large, or that the real one lacks, and can choose the wrong order.", "r²SCAN's large moments on Mn made several metals' volumes over 5% too large in our tests."], "caution": "Some of these results are doubtful; see the notes after them.", "values": {"replaces": "Sn", "site": ["Sn", "2e", 0, 0, 0.3324], "heat_of_solution_from_its_element_eV": -0.86, "chemical_potential_of_the_replaced_atom_for_that_heat_from_its_element_eV": -0.03, "heat_of_solution_at_saturation_eV": 1.55, "change_of_volume_Å3_per_solute_atom": 4.0}, "structure": {"cell": {"a": 5.57, "c": 9.061}, "sites": [["Sc", "1a", 0, 0, 0], ["Mn", "6i", 0.5, 0, 0.2466], ["Sn", "2c", "1/3", "2/3", 0], ["Sn", "2d", "1/3", "2/3", 0.5], ["Sn", "2e", 0, 0, 0.3324]], "relaxed_in": "r²SCAN", "starting_structure": "a calculated one from the Materials Project"}, "ground_state": {"method": "r²SCAN", "program": "dft", "energy_above_hull_meV_per_atom": 3, "magnetic_order": "antiferromagnetic", "kind_of_order_is_decided_in_this_method": false}, "notes_on_the_results": {"notes": ["Its heat of solution on Sn3 is −0.86 eV, counted from trigonal Se (space group P3_121), so dissolving it gives off heat. That is for the growth of the host that favours the solute most, with a chemical potential, counted from the element at 0 K, of −0.03 eV for Sn, in equilibrium with solid ScSn₂ from the Materials Project and solid ScSn (structure by analogy). The heat would be −0.39 eV on Sn1, −0.28 eV on Sn2, 0.79 eV on Sc, 1.02 eV on Mn and 1.44 eV on Mn, in the growth that favours each. So those differences needn't be site preferences. The Se prefers the site of Sn3 to that of Sc by 1.70 eV where the host is grown poorest in Sn, and the site of Sn3 to that of Sc by 1.61 eV where it is poorest in Sc or Mn. At saturation the heat on Sn3 is 1.55 eV, with chemical potentials, counted from the elements at 0 K, of −2.38 eV for Se and 0.00 eV for Sn, in equilibrium with elemental Sn, solid ScSn₂ from the Materials Project and solid Sc₅Se₆ from Alexandria. That heat depends on how stable solid Sc₅Se₆ really is, for which only a predicted structure was used. The higher the heat at saturation, the less dissolves.", "With the Se on Sn3, relaxing moves the nearest atoms: 6 Mn by under 0.01 Å on average; 1 Sc by 0.05 Å outwards; 1 Sn by 0.32 Å outwards. The Se ends 0.44 Å off the site, and as nearest neighbours has 1 Sc at 2.62 Å, 6 Mn at 2.79 to 2.83 Å and 7 Sn at 3.73 to 3.80 Å. By the cell's stress and the host's bulk modulus, each atom of Se would swell the crystal by 4.0 Å³, or 22% of a mean atom's volume. The Se itself has next to no moment. The cell has a net moment of 0.20 μB.", "On Sn1 the Se would change the volume by −2.6 Å³, and has 6 Mn at 2.67 to 2.72 Å, 3 Sc at 3.07 Å and 3 Sn at 3.32 Å. On Sn2 it would change the volume by +0.6 Å³, and has 6 Mn at 2.55 to 2.93 Å and 3 Sn at 3.39 Å. On Sc it would change the volume by +17.6 Å³, ends 1.12 Å off the site, and has 2 Mn at 2.54 to 2.58 Å and 2 Sn at 2.73 to 2.84 Å. On Mn it would change the volume by +25.0 Å³, ends 1.08 Å off the site, and has 2 Mn at 2.45 to 2.51 Å, 2 Sn at 2.59 to 2.92 Å and 1 Sc at 2.70 Å.", "No site between the atoms was calculated. Each cell was relaxed again after the Se had been pushed 0.3 Å off its place, so that no symmetry could hold it. That lowered the cell's energy by 0.42 eV for the lone Se on Sc, and the results above are for that form. A lower form may still have been missed. Zero-point motion and the entropy of vibrations are left out.", "The remaining notes are on the crystal's structure and ground state.", "The magnetic order is undecided, since the lowest states are too close to rank with confidence.", "In its magnetic order, a distortion strains the crystal by up to 0.7% and shifts atoms by up to 0.03 Å, which is averaged out in the structure that is given."]}, "run_times": {"this_property": ["Choice of a supercell: 3 s on 16 vCPUs (Intel Xeon).", "r²SCAN single point (26 atoms, 360 k-points, spin-polarised): 7 s on one H100 GPU.", "r²SCAN single point, 9 runs (spin-polarised): from 2.0 min (26 atoms, 360 k-points) to 22 min (52 atoms, 180 k-points) on 16 vCPUs, summing to 84 min.", "r²SCAN relaxation in a fixed cell, 19 runs (52 atoms, 3×3×3 k-mesh, spin-polarised): from 92 s (4 steps) to 6.4 min (10 steps) on 16 vCPUs, summing to 70 min.", "Together these used 41 vCPU-hours and 7 s of an H100.", "Its runs, timed or not, include those on the perfect crystal, but not any shared ones behind its elements' energies and its competing phases."]}}